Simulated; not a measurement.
{"formula": "PdCu3N", "space_group": "Pm-3m", "property": "Seebeck coefficient against doping and temperature", "of": {"carriers": "holes"}, "method": {"name": "Boltzmann equation at a constant relaxation time, on HSE06's bands with spin–orbit coupling", "program": "The DFT code and BoltzTraP2 26.3.1", "known_error": "In our tests on five undoped semimetals at 300 K, it had the wrong sign in two, and missed the measured coefficients by 8 to 79 μV/K, while it gave another, Fe₂VAl, a false gap of about 1 eV. In later tests with the DFT code on ScAs and WSi₂, whose bands overlap by over 1 eV, it had the right signs, and missed their small coefficients by up to 7 μV/K. Our only test on a doped crystal whose bands overlap by over 0.1 eV in r²SCAN was Cu₃SbSe₄, which is really a semiconductor, and there it missed measured coefficients by up to 370 μV/K. Our tests had bands that were fitted to HSE06's levels at fewer k-points."}, "notes": ["Each mass is that of one parabolic band with as many holes and the same conductivity or Seebeck coefficient. Those are of the holes alone, and count the undoped crystal's own among them.", "While one sign of carrier conducts, the coefficient depends on how the relaxation time changes with energy, and not on its length. The second set of values has scattering in proportion to the density of states, which in doped crystals missed measurements by more, nearly always falling short, and sometimes had the wrong sign. Among undoped semimetals it had the measured sign in CoSi, NbP, NbAs, TaAs and ScAs, but on r²SCAN's bands not in Fe₂VAl.", "Doping only moves the Fermi level in the static crystal's bands, which is crude at 10²¹ per cm³. Phonon drag and polarons are left out, and whether the crystal can be so doped or so heated isn't calculated."], "caution": "Some of these results are doubtful; see the notes after them.", "structure": {"cell": {"a": 3.843}, "sites": [["Pd", "1a", 0, 0, 0], ["Cu", "3c", 0, 0.5, 0.5], ["N", "1b", 0.5, 0.5, 0.5]], "relaxed_in": "r²SCAN", "starting_structure": "a calculated one from the Open Quantum Materials Database"}, "values": {"net_doping_per_cm3": [1e+18, 1e+19, 1e+20, 1e+21], "seebeck_coefficient_microvolt_per_K": {"300 K": [32, 37, 56, 17], "600 K": [5, 9, 43, 36], "900 K": [-18, -15, 10, 49]}, "seebeck_coefficient_with_scattering_by_density_of_states_microvolt_per_K": {"300 K": [5, 5, 3, 2], "600 K": [-11, -10, -5, 3], "900 K": [-21, -20, -16, 1]}, "conductivity_over_relaxation_time_1e18_per_ohm_m_s": {"300 K": [18, 19, 26, 68], "600 K": [27, 27, 29, 65], "900 K": [36, 36, 36, 63]}, "undoped_seebeck_coefficient_microvolt_per_K": {"300 K": 31, "600 K": 4, "900 K": -18}, "undoped_seebeck_coefficient_with_scattering_by_density_of_states_microvolt_per_K": {"300 K": 5, "600 K": -11, "900 K": -21}, "undoped_conductivity_over_relaxation_time_1e18_per_ohm_m_s": {"300 K": 18, "600 K": 27, "900 K": 36}, "undoped_carriers_of_each_sign_per_cm3": {"300 K": 4e+19, "600 K": 8.4e+19, "900 K": 1.5e+20}, "fermi_level_below_the_valence_band_top_eV": {"300 K": [0.05, 0.06, 0.1, 0.3], "600 K": [0.04, 0.05, 0.08, 0.29], "900 K": [0.04, 0.04, 0.07, 0.28]}, "conductivity_mass_in_electron_masses": {"300 K": [0.1, 0.1, 0.13, 0.42], "600 K": [0.17, 0.17, 0.19, 0.43], "900 K": [0.25, 0.25, 0.26, 0.46]}, "seebeck_mass_in_electron_masses": {"300 K": [0.62, 0.63, 0.68, 0.58], "600 K": [0.71, 0.71, 0.72, 0.64], "900 K": [0.74, 0.74, 0.74, 0.67]}, "highest_power_factor_over_relaxation_time_1e10_W_per_m_K2_s": {"300 K": 9.0, "600 K": 15, "900 K": 16}, "doping_at_that_power_factor_per_cm3": {"300 K": 2e+20, "600 K": 4e+20, "900 K": 7e+20}, "seebeck_coefficient_at_that_power_factor_microvolt_per_K": {"300 K": 54, "600 K": 58, "900 K": 54}, "overlap_of_these_bands_eV": 0.12}, "ground_state": {"method": "r²SCAN", "program": "dft", "energy_above_hull_meV_per_atom": 131, "magnetic_order": "none"}, "notes_on_the_results": {"notes": ["HSE06's levels were calculated at every k-point. A rough fit to them, from r²SCAN's bands, served only to choose the first of those k-points.", "The bands have an overlap of 0.12 eV, against an overlap of 0.15 eV in r²SCAN with spin–orbit coupling. A narrow gap or an overlap can change much with the method, and these results with it.", "Within 0.3 eV of their top, the valence bands have maxima at a point near k = (0.5, 0.41, 0.41) (12 valleys). Here k is in the reciprocal axes of the conventional cell. Valleys with a barrier of under 15 meV between them count as one. Where two bands cross, the interpolation can make the crossing look like a valley.", "The sums count the calculated bands' states within 1.2 eV of the band edges, with BoltzTraP2's limit on the Fermi function's argument (fd._FD_XMAX) set to 60. For the second set, our script finds the mean squared velocity at each energy in bins of 0.005 meV, on up to eight randomly shifted k-meshes.", "BoltzTraP2 interpolated the bands from 310 k-points that symmetry leaves distinct, and misses further points near the edges by about 1 meV. As a check, the sums were repeated with those further points in the interpolation, and on a coarser mesh of the interpolated bands, each time with other random shifts. That changes the given tables of Seebeck coefficients and conductivities by 1% or less, with a coefficient's size taken as at least 86 μV/K and at most 500.", "If the real crystal has a gap, even HSE06 may leave it too narrow or closed, since the structure was relaxed without one, which can move the bonds that set it.", "The undoped crystal's own electrons and holes change the coefficient by 10 μV/K or more up to 10²⁰ per cm³ at 300 K, up to 10²⁰ at 600 K and up to 10²¹ at 900 K, and the second set's often at heavier doping and lower temperature too. Those values, of which some even have their sign reversed, hang on the overlap, and on giving electrons and holes the same relaxation time.", "The undoped values hang on the overlap, and the coefficient above all on the assumption that electrons and holes have the same relaxation time. At 600 K the two sets disagree even in its sign, so the bands alone don't settle it.", "The highest power factor is sought among the dopings of 10¹⁷ to 10²¹ per cm³ that give the coefficient the carriers' own sign, and leave the Fermi level within 0.5 eV of the overlap. At 300, 600 and 900 K its coefficient is under 100 μV/K in size, so the carriers' own conduction of heat would leave a poor thermoelectric.", "The remaining notes are on the crystal's structure and ground state.", "The ground state's bands, in r²SCAN, touch or overlap only slightly, and that functional can close a real gap."]}, "run_times": {"this_property": ["r²SCAN+SOC single point with band energies, 4 runs (5 atoms, 11×11×11 k-mesh): from 8 s (bands at 10 k-points) to 16 s (bands at 51 k-points) on 4 vCPUs (AMD EPYC), summing to 46 s.", "r²SCAN+SOC single point with band energies, 3 runs (5 atoms, 11×11×11 k-mesh): from 9 s (bands at 118 k-points) to 11 s (bands at 149 k-points) on 16 vCPUs (AMD EPYC), summing to 30 s.", "Gaussian-process model of a hybrid's correction to the bands, 5 runs: 1 to 3 s each on 4 vCPUs (Intel Xeon), summing to 10 s.", "HSE06+SOC single point with band energies, 4 runs (5 atoms, 5×5×5 k-mesh, light settings): from 20 s to 28 s (both of those: bands at 13 k-points) on 16 vCPUs (AMD EPYC), summing to 90 s.", "HSE06+SOC single point with band energies, 6 runs (5 atoms, 5×5×5 k-mesh, light settings): from 27 s (bands at 2 k-points) to 9.1 min (bands at 117 k-points) on 16 vCPUs (Intel Xeon), summing to 27 min.", "BoltzTraP2, band interpolation and Boltzmann transport, 3 runs (5 atoms, 6 bands): from 32 s (346 irreducible k-points) to 40 s (310 irreducible k-points) on 4 vCPUs (AMD EPYC), summing to 1.8 min.", "BoltzTraP2, band interpolation and search for valleys (5 atoms, 6 bands, 310 irreducible k-points): 25 s on 4 vCPUs (AMD EPYC).", "Together these used 8.0 vCPU-hours."]}}